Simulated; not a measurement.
{"formula": "CaNi3ZnAl", "space_group": "P2/m", "property": "plasma frequency and Fermi velocity", "method": {"name": "r²SCAN", "program": "The DFT code and BoltzTraP2 26.3.1", "known_error": "In our tests on 28 metals, its plasma frequencies missed the measured ones by 13% in the median and were mostly too high, most of all in the magnets Fe and FeSn, at 1.7 and 2.6 times the measured."}, "notes": ["BoltzTraP2 interpolated the bands from 1768 irreducible k-points. The sums over the Fermi surface are at 300 K, without spin–orbit coupling. The plasma frequency is Drude's, unscreened. All electrons are taken to have one mean free path λ, which isn't calculated. Correlations that make electrons heavier are left out."], "structure": {"cell": {"a": 4.957, "b": 3.952, "c": 5.109, "beta": 117.89}, "sites": [["Ca", "1a", 0, 0, 0], ["Ni", "1h", 0.5, 0.5, 0.5], ["Ni", "2m", 0.3258, 0, 0.6492], ["Zn", "1e", 0.5, 0.5, 0], ["Al", "1f", 0, 0.5, 0.5]], "relaxed_in": "r²SCAN", "starting_structure": "a calculated one, made by putting other elements into a structure from the Materials Project or the Crystallography Open Database and relaxing it with the learned potential PET-OMat"}, "values": {"plasma_frequency_eV": 4.46, "rms_fermi_velocity_1e5_m_per_s": 4.61, "resistivity_times_mean_free_path_1e-16_ohm_m2": 12.3, "lowest_plasma_frequency_eV": 3.52, "highest_plasma_frequency_eV": 5.47, "resistivity_times_mean_free_path_along_best_axis_1e-16_ohm_m2": 8.8, "resistivity_times_mean_free_path_along_worst_axis_1e-16_ohm_m2": 17.9}, "ground_state": {"method": "r²SCAN", "program": "dft", "energy_above_hull_meV_per_atom": 43, "magnetic_order": "none"}, "notes_on_the_results": {"notes": ["The plasma frequency is 5.47 eV along b, 4.17 at 2° from the normal to the ab plane and 3.52 at 2° from a, with a root mean square of 4.46. On their own k-mesh, these sums have 0.53 states per eV and atom at the Fermi level.", "The resistivity times λ is 8.80 × 10⁻¹⁶ Ω m² along b, 13.5 at 8° from the normal to the ab plane and 17.9 at 8° from a, with a harmonic mean of 12.3."]}, "run_times": {"this_property": ["r²SCAN single point with band energies (6 atoms, 480 k-points, bands at 253 k-points): 21 s on 4 vCPUs (AMD EPYC).", "r²SCAN single point with band energies, 4 runs (6 atoms, 480 k-points): from 9 s (bands at 320 k-points) to 18 s (bands at 1,768 k-points) on 16 vCPUs (AMD EPYC), summing to 48 s.", "BoltzTraP2, band interpolation and Boltzmann transport, 3 runs (6 atoms, 5 bands): from 8 s (253 irreducible k-points) to 21 s (1,768 irreducible k-points) on 4 vCPUs (AMD EPYC), summing to 38 s.", "Together these used 17 vCPU-minutes."]}}